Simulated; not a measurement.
{"formula": "Y3Pd4", "space_group": "R-3", "property": "vacancy", "of": {"defect": "Y vacancy", "charge": 0}, "method": {"name": "r²SCAN supercell, relaxed in a fixed cell", "program": "dft", "known_error": "In 25 pure metals the vacancy's energy was 0.3 eV from the measured one on average and up to 1.1 eV off; no alloy or metallic compound was checked, and of magnetic compounds only two oxides, whose O vacancies were 0.3 and 0.9 eV too high."}, "notes": ["It is in a supercell of 56 atoms that repeats every 10.8 Å.", "In the compound the chemical potential of Y is at most its element's, and wherever it is lower, the vacancy costs less by as much."], "caution": "Some of these results are doubtful; see the notes after them.", "structure": {"cell": {"a": 13.205, "c": 5.725}, "sites": [["Y", "18f", 0.0406, 0.21, 0.2368], ["Pd", "3a", 0, 0, 0], ["Pd", "3b", 0, 0, 0.5], ["Pd", "18f", 0.0523, 0.2707, 0.7216]], "relaxed_in": "r²SCAN", "starting_structure": "a calculated one from the Materials Project"}, "values": {"formation_energy_with_its_atom_put_in_its_element_eV": 3.09, "the_same_with_no_atom_moved_eV": 3.55, "element_as": "hcp Y (space group P6_3/mmc, ferromagnetic in r²SCAN, unlike the real metal; the moments lower that metal by about 40 meV per Y atom)", "change_of_net_moment_muB": 0.0}, "ground_state": {"method": "r²SCAN", "program": "dft", "energy_above_hull_meV_per_atom": 0, "magnetic_order": "none"}, "notes_on_the_results": {"notes": ["Relaxing moves the nearest atoms: 9 Pd by between 0.45 Å inwards and 0.21 Å outwards. The distances that shorten by 0.4 Å or more, to under 3.6 Å, are 1 Pd–Pd from 3.52 to 3.07 Å and 2 Pd–Pd from 3.65 to 3.21 Å.", "One Y lies 8.5 Å away, about as far as the supercell reaches, yet its bond to one Pd, which is 5.8 Å from the defect, goes from 2.89 to 3.00 Å. So the distortion may be that of the defect and its copies together, and a lone one's may differ. A learned potential (PET-OMat) gave DFT its first guess, and found no other low minimum by pushing the atoms around this vacancy. From the undistorted crystal, DFT reached the same energy."]}, "run_times": {"this_property": ["The learned potential PET-OMat, relaxations of a supercell with a vacancy (55 atoms, 1 defect position): 26 s on 16 vCPUs (Intel Xeon).", "r²SCAN relaxation in a fixed cell, 3 runs (3×3×3 k-mesh): from 88 s (55 atoms, 6 steps) to 2.9 min (55 atoms, 4 steps) on 16 vCPUs, summing to 5.9 min.", "r²SCAN single point, 7 runs: from 40 s (14 atoms, 648 k-points) to 7.6 min (55 atoms, 162 k-points) on 16 vCPUs, summing to 20 min.", "r²SCAN single point (14 atoms, 108 k-points): 31 s on 4 vCPUs (Intel Xeon).", "Together these used 7.0 vCPU-hours.", "Its runs, timed or not, include those on the perfect crystal, but not any shared ones behind its element's energy."]}}